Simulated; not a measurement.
{"formula": "Na3Mg2P5O16", "space_group": "P2/c", "property": "Bader charges", "method": {"name": "r²SCAN, with Bader's analysis of the density", "program": "our DFT code", "known_error": "In our tests on over 100 crystals, our DFT code's and VASP's mean charges of an element differed by 0.01 e in the median, and by about 0.3 e at most, in perchlorates, where our DFT code's match a calculation with all the electrons."}, "notes": ["A Bader charge is not an oxidation state: in a salt it's usually smaller, and in an alloy it also counts how the atoms share the space.", "Our own script averages the atoms' charges, and gives any maximum of the density on a bond between two like atoms of a non-metal or metalloid to those atoms.", "The remaining notes are on the crystal's structure and ground state.", "The gap in r²SCAN is typically 20 to 30% too narrow, by our tests."], "values": {"mean_charges_e": {"Na": 0.9, "Mg": 1.79, "P": 3.88, "O": -1.6}, "mean_basin_volumes_Å3": {"Na": 9.0, "Mg": 4.7, "P": 2.8, "O": 16.4}}, "structure": {"cell": {"a": 5.174, "b": 6.85, "c": 18.6, "beta": 90.11}, "sites": [["Na", "2e", 0, 0.0315, 0.25], ["Na", "4g", 0.248, 0.3543, 0.4677], ["Mg", "4g", 0.2304, 0.1779, 0.9085], ["P", "2f", 0.5, 0.7425, 0.25], ["P", "4g", 0.257, 0.4739, 0.63], ["P", "4g", 0.2735, 0.1214, 0.083], ["O", "4g", 0.016, 0.432, 0.891], ["O", "4g", 0.1004, 0.0254, 0.6197], ["O", "4g", 0.1573, 0.2165, 0.0165], ["O", "4g", 0.2884, 0.2993, 0.1438], ["O", "4g", 0.3059, 0.4022, 0.7103], ["O", "4g", 0.3386, 0.1465, 0.8019], ["O", "4g", 0.4478, 0.064, 0.4268], ["O", "4g", 0.4629, 0.3971, 0.5806]], "relaxed_in": "r²SCAN", "starting_structure": "a measured one from the Crystallography Open Database"}, "ground_state": {"method": "r²SCAN", "program": "our DFT code", "energy_above_hull_meV_per_atom": 0, "magnetic_order": "none"}, "notes_on_the_results": {"notes": ["The basins leave out 5% of the cell, where the density is under 0.001 electrons per bohr³."]}, "run_times": {"this_property": ["Our DFT code, r²SCAN single point with Bader charges (52 atoms, 60 k-points): 41 s on 16 vCPUs (AMD EPYC)."]}}